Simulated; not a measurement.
{"property": "how strain changes a hop's barrier", "host": "rock-salt MgO", "formula": "MgO", "defect": "an interstitial Li", "symbol": "Li_i", "method": "Plane-wave PAW DFT, in a supercell of 160 sites with one k-point away from Γ, Gaussian smearing of 0.01 eV and no symmetry, at 0 K and without vibrations, dispersion or spin–orbit coupling. The starts are the lowest form and the highest saddle of the lowest path for long-range travel that a search with elastic bands had found in r²SCAN, without strain and with an older build. r²SCAN relaxed the atoms to 0.005 eV/Å without strain, and to 0.01 at each strain of the series. The saddle, to twice those forces, came from a minimum-mode search that tested its curvature and order once but not its ends, and was mostly followed by relaxations across that mode and our own Newton steps along it. HSE06 and PBEsol each moved the atoms again, without strain. Each method has its own lattice and elastic constants, and its cutoff's middle is 570 eV in r²SCAN, 510 eV in HSE06 and 510 eV in PBEsol. Each relaxed cell was searched for lower electronic states. A strained one starts from the unstrained structure and magnetic order, so another form may come lower under strain. Dipoles come from the stress less the perfect supercell's, averaged over the defect's own symmetry. Charged formation energies have Kumagai and Oba's correction, with r²SCAN's static permittivity and its slope in the strain. Their dipoles take the band edge's own slope, in place of the program's estimated offset. A barrier is a plain difference of energies.", "known_error": "This kind missed its check against measurements. The main methods missed five measured migration volumes, all small, by 93% of their mean size on average. Only one was in a host with a gap, germanium, where r²SCAN has the right sign but over twice the size. No saddle's anisotropy was checked. A migration volume can depend on the supercell's size, mostly in oxides and Ge. In r²SCAN a larger supercell changed 13 of 77 migration volumes by over 10% and 0.5 Å³, with a median of 19% among those. Ten of them were among the 32 in oxides, and two among the five in Ge.", "definitions": "Strain and stress are positive in tension. The conventional cell's a lies along x and its b in the plane of x and y, and tensors are listed as xx, yy, zz, yz, xz and xy. The elastic dipole is minus the formation energy's slope in the strain, with the atoms' chemical potentials fixed. The relaxation volume is that energy's slope in the pressure, where 1 Å³ is 6.24 meV/GPa. It's the crystal's change of volume at a fixed number of sites. An atom's listed neighbours are only its nearest, and may leave out bonds that are over about a tenth longer. A charged defect's values depend on where its electrons go, and have the Fermi level tied to the valence band's top unless they name the conduction band. Where a strain splits either edge, dipoles and slopes take its mean. The barrier is the saddle's energy over the lowest form's, which needn't lie beside it, and leaves out the defect's formation. The migration dipole is the saddle's less the mean over the lowest form's orientations, and a positive migration volume means that pressure raises the barrier. Under biaxial strain the crystal is a film on the named plane with a free face, and under uniaxial stress a bar along the named direction with free sides, both by linear elasticity. Slopes are for the printed orientation under each equivalent plane or direction. The series takes at each sign the one that lowers the energy most, as if the defect could turn, and does so for the form and the saddle separately, so it gives the easiest copy of this hop, which needn't be enough for long-range travel. The barrier's slopes hold only while a strain splits the lowest form's orientations by less than kT.", "notes": ["This charge needn't be the stable one at a given Fermi level."], "host_crystal": {"space_group": "Fm-3m", "a_b_c_Å": {"r²SCAN": [4.204, 4.204, 4.204], "HSE06": [4.202, 4.202, 4.202], "PBEsol": [4.215, 4.215, 4.215]}, "volume_per_atom_Å3": {"r²SCAN": 9.29, "HSE06": 9.27, "PBEsol": 9.36}, "bulk_modulus_GPa": {"r²SCAN": 167, "HSE06": 167, "PBEsol": 157}, "elastic_constants_in_r²SCAN_GPa": {"C11": 310, "C12": 95, "C44": 157}, "band_gap_eV": {"r²SCAN": 5.69, "HSE06": 6.55, "PBEsol": 4.62}, "gap_under_pressure_meV_per_GPa": {"r²SCAN": 61.2, "HSE06": 64.5, "PBEsol": 61.0}}, "lowest_form": {"charge": 1, "net_spin_μB": 0, "structure_in_r²SCAN": {"point_group_within_0.1_Å": "-43m", "in_words": "One Li lies between the sites, with 4 O at 1.78 Å and 4 Mg at 2.07 Å.", "nearest_atoms_Å": ["Li 0.00 0.00 0.00", "O -1.03 1.03 1.03", "O -1.03 -1.03 -1.03", "O 1.03 1.03 -1.03", "O 1.03 -1.03 1.03", "Mg -1.19 1.19 -1.19", "Mg -1.19 -1.19 1.19", "Mg 1.19 1.19 1.19", "Mg 1.19 -1.19 -1.19"]}, "Bader_charges_and_volumes_in_r²SCAN": "Li +0.82 e and 2.1 Å³; the perfect host's Mg +1.74 e and 4.4 Å³; the perfect host's O -1.74 e and 14.1 Å³", "elastic_dipole_eV": {"r²SCAN": [9.1, 9.1, 9.1, 0.0, 0.0, 0.0], "HSE06": [8.9, 8.9, 8.9, 0.0, 0.0, 0.0], "PBEsol": [9.0, 9.0, 9.0, 0.0, 0.0, 0.0]}, "relaxation_volume_Å3": {"r²SCAN": 8.8, "HSE06": 8.6, "PBEsol": 9.2}, "relaxation_volume_with_the_Fermi_level_at_the_conduction_band_Å3": {"r²SCAN": 18.6, "HSE06": 18.9, "PBEsol": 18.9}}, "saddle": {"charge": 1, "net_spin_μB": 0, "structure_in_r²SCAN": {"point_group_within_0.1_Å": "mmm", "in_words": "One Li lies between the sites, with 2 O at 1.66 Å and 2 Mg at 1.96 Å. The host's other largest moves are Mg by 0.48 Å and Mg by 0.47 Å.", "nearest_atoms_Å": ["Li 0.00 0.00 0.00", "O 0.00 1.17 1.17", "O 0.00 -1.18 -1.16", "Mg 0.00 1.39 -1.38", "Mg 0.00 -1.39 1.38"]}, "Bader_charges_and_volumes_in_r²SCAN": "Li +0.84 e and 2.4 Å³", "elastic_dipole_eV": {"r²SCAN": [2.0, 18.4, 18.4, -2.5, 0.0, 0.0], "HSE06": [2.0, 18.2, 18.2, -2.6, 0.0, 0.0], "PBEsol": [2.2, 18.0, 18.0, -2.5, 0.0, 0.0]}, "relaxation_volume_Å3": {"r²SCAN": 12.5, "HSE06": 12.3, "PBEsol": 12.9}, "relaxation_volume_with_the_Fermi_level_at_the_conduction_band_Å3": {"r²SCAN": 22.3, "HSE06": 22.6, "PBEsol": 22.7}}, "hop": {"largest_moves_between_its_ends": "Li by (-2.1, 0.0, 0.0) Å", "barrier_eV": {"r²SCAN": 1.46, "HSE06": 1.43, "PBEsol": 1.36}, "migration_dipole_eV": {"r²SCAN": [-7.1, 9.3, 9.3, -2.5, 0.0, 0.0], "HSE06": [-6.9, 9.3, 9.3, -2.6, 0.0, 0.0], "PBEsol": [-6.8, 9.0, 9.0, -2.5, 0.0, 0.0]}, "migration_volume_Å3": {"r²SCAN": 3.7, "HSE06": 3.7, "PBEsol": 3.8}, "slopes_of_the_barrier": {"meV_per_%_of_biaxial_strain": {"(0 0 1), (0 1 0)": {"r²SCAN": 35, "HSE06": 36, "PBEsol": 34}, "(1 0 0)": {"r²SCAN": -230, "HSE06": -230, "PBEsol": -222}}, "meV_per_%_of_strain_under_uniaxial_stress": {"[1 1 0], [1 -1 0], [1 0 -1], [1 0 1]": {"r²SCAN": 17, "HSE06": 17, "PBEsol": 16}, "[0 1 1]": {"r²SCAN": -83, "HSE06": -83, "PBEsol": -77}, "[0 1 -1]": {"r²SCAN": -136, "HSE06": -137, "PBEsol": -131}}}, "classical_rates_with_an_assumed_prefactor_of_1e13_per_s": {"at_400_°C": {"log10_of_hops_per_s": {"r²SCAN": 2.1, "HSE06": 2.3, "PBEsol": 2.8}, "factor_at_1_GPa_of_pressure": {"r²SCAN": 0.67, "HSE06": 0.67, "PBEsol": 0.67}, "range_of_the_methods_in_decades": 0.7}}}, "agreement_of_the_methods": "Each of the defect's volumes and slopes has 3 methods. Of the 10 that aren't close to zero, they agree on every sign, and their range is a median 4% of the largest size.", "series_in_r²SCAN": {"hydrostatic_pressure": {"volume_change_%": [-1.5, 0.0, 1.5], "pressure_GPa": [2.58, 0.0, -2.42], "lowest_form": {"mean_distance_from_Li_to_its_4_nearest_O_Å": [1.77, 1.778, 1.786]}, "saddle": {"mean_distance_from_Li_to_its_2_nearest_O_Å": [1.647, 1.656, 1.665]}, "barrier_eV": [1.514, 1.457, 1.399]}, "biaxial_strain_on_(0 0 1)_unless_another_is_named": {"strain_%": [-2.0, -1.0, 0.0, 1.0, 2.0], "stress_GPa": [-7.88, -3.7, 0.0, 3.26, 6.12], "volume_change_per_unit_strain": 1.39, "lowest_form": {"mean_distance_from_Li_to_its_4_nearest_O_Å": [1.766, 1.771, 1.778, 1.787, 1.798]}, "saddle": {"plane": ["(0 0 1)", "(0 0 1)", null, "(1 0 0)", "(1 0 0)"], "mean_distance_from_Li_to_its_2_nearest_O_Å": [1.652, 1.653, 1.656, 1.675, 1.695]}, "barrier_eV": [1.338, 1.411, 1.457, 1.24, 1.047]}, "uniaxial_stress_along_[1 1 0]_unless_another_is_named": {"strain_%": [-1.0, 0.0, 1.0], "stress_GPa": [-3.4, 0.0, 3.19], "volume_change_per_unit_strain": 0.66, "lowest_form": {"mean_distance_from_Li_to_its_4_nearest_O_Å": [1.774, 1.778, 1.782]}, "saddle": {"direction": ["[1 1 0]", null, "[0 1 -1]"], "mean_distance_from_Li_to_its_2_nearest_O_Å": [1.654, 1.656, 1.66]}, "barrier_eV": [1.437, 1.457, 1.325]}}, "run_times": ["r²SCAN relaxation and search for lower states of the perfect supercell, in the DFT code (160 atoms): 104 s on 8 vCPUs (AMD EPYC).", "r²SCAN relaxation and search for lower states, in the DFT code (161 atoms): 271 s on 8 vCPUs (Intel Xeon).", "r²SCAN relaxations and searches for lower states under strain of the perfect supercell, in the DFT code, 5 runs (160 atoms): 143 to 279 s each on 8 vCPUs (AMD EPYC).", "r²SCAN relaxations and searches for lower states under strain, in the DFT code (161 atoms): 2,414 s on 8 vCPUs (Intel Xeon).", "r²SCAN saddle search and search for lower states, in the DFT code (161 atoms): 354 s on 8 vCPUs (AMD EPYC).", "r²SCAN saddle searches and searches for lower states under strain, in the DFT code (161 atoms): 666 s on 8 vCPUs (AMD EPYC).", "HSE06 relaxation and search for lower states of the perfect supercell, in the DFT code (160 atoms): 27 s on one H100.", "HSE06 relaxation and search for lower states, in the DFT code (161 atoms): 23 s on one H200.", "HSE06 saddle search and search for lower states, in the DFT code (161 atoms): 23 s on one H200.", "PBEsol relaxation and search for lower states of the perfect supercell, in the DFT code (160 atoms): 60 s on 8 vCPUs (AMD EPYC).", "PBEsol relaxation and search for lower states, in the DFT code (161 atoms): 207 s on 8 vCPUs (Intel Xeon).", "PBEsol saddle search and search for lower states, in the DFT code (161 atoms): 76 s on 8 vCPUs (Intel Xeon)."]}